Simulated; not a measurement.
{"formula": "Ta2AlC", "space_group": "P6_3/mmc", "property": "relaxed structure and ground state", "method": {"name": "r²SCAN", "program": "dft", "spin_orbit_shift_from": {"band gap": "r²SCAN+SOC", "formation energy": "r²SCAN+SOC"}, "in_general": "The crystal is relaxed with density functional theory in a plane-wave PAW code, using r²SCAN, a meta-GGA functional, with spin. DFT starts from a learned potential's guess (PET-MAD or PET-OMat) where that lies near the starting structure, and from the starting structure too where the guess goes far. A few collinear magnetic orders are tried wherever a moment survives, and the relaxation keeps the starting symmetry unless such an order lowers it. All this is at 0 K, for perfectly ordered crystals, without zero-point energy, spin–orbit coupling, a Hubbard U or long-range dispersion forces."}, "structure": {"cell": {"a": 3.075, "c": 13.932}, "sites": [["Ta", "4f", "1/3", "2/3", 0.5904], ["Al", "2c", "1/3", "2/3", 0.25], ["C", "2a", 0, 0, 0]], "relaxed_in": "r²SCAN", "starting_structure": "a calculated one from the Materials Project", "before_relaxation": {"space_group": "P6_3/mmc", "cell": {"a": 3.08, "c": 13.933}, "sites": [["Ta", "4f", "1/3", "2/3", 0.5899], ["Al", "2c", "1/3", "2/3", 0.25], ["C", "2a", 0, 0, 0]]}}, "values": {"volume_Å3_per_atom": 14.26, "density_g_per_cm3": 11.67, "formation_energy_eV_per_atom": -0.594, "cohesive_energy_eV_per_atom": 7.37, "band_gap_eV": 0.0, "formation_energy_with_spin_orbit_eV_per_atom": -0.597, "band_gap_with_spin_orbit_eV": 0.0, "magnetic_order": "none"}, "notes_on_the_results": {"notes": ["Relaxed Ta₂AlC: space group P6_3/mmc, 8 atoms in the primitive cell, 14.26 Å³ per atom, 11.67 g/cm³", "Neighbours: Ta has 3 C at 2.18 Å, 3 Al at 2.85 Å and 9 Ta (6 at 3.07 and 3 at 3.08 Å). Al has 6 Ta at 2.85 Å and 6 Al at 3.07 Å [anticuboctahedron]. C has 6 Ta at 2.18 Å [CTa₆ octahedron].", "Formation energy: −0.594 eV per atom, from bcc Ta (space group Im-3m), fcc Al (space group Fm-3m) and graphite (space group P6_3/mmc).", "Magnetism: no moments. No lower state came from starting with parallel spins.", "Band gap (r²SCAN): none, so it is a metal. The density of states at the Fermi level, averaged over about 0.1 eV, is 0.31 per eV per atom.", "In r²SCAN it is a metal with spin–orbit coupling and without it. The coupling raises the density of states at the Fermi level by 0.04 per eV per atom, to 0.35.", "In r²SCAN the coupling lowers the formation energy by 0.003 eV per atom, to −0.597."]}, "run_times": {"this_calculation": ["r²SCAN single point, 5 runs (8 atoms): from 3 s (128 k-points, spin-polarised) to 11 s (432 k-points, spin-polarised, light settings) on 4 vCPUs, summing to 29 s.", "r²SCAN relaxation, 2 runs (8 atoms): 10 s (432 k-points, 5 steps) and 12 s (1,024 k-points, 4 steps) on 4 vCPUs.", "r²SCAN single point with band energies (8 atoms, 507 k-points, bands at 164 k-points): 13 s on 4 vCPUs (Intel Xeon 6975P-C).", "r²SCAN single point with density of states (8 atoms, 300 k-points, 2,400-point k-mesh for the density of states): 21 s on 4 vCPUs (Intel Xeon).", "r²SCAN+SOC single point with density of states (8 atoms, 300 k-points, 2,400-point k-mesh for the density of states): 10 s on 16 vCPUs (AMD EPYC).", "Together these used 8.3 vCPU-minutes."]}}